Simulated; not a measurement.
{"formula": "ScNiSb", "space_group": "F-43m", "property": "large polarons", "method": {"name": "r²SCAN, by Fröhlich's model and Feynman's solution of it, from the band masses, the Born charges and the vibrations at Γ", "program": "dft", "known_error": "In our tests on six simple semiconductors and halides, the electrons' coupling lay within 20% of the value that follows from measurements in five (listed by Devreese, arXiv:cond-mat/0004497) and was half of it in CuCl (whose measured phonon we took from memory), and holes, edges of d or f bands and compounds of Pb, Bi or Po weren't tested."}, "notes": ["Spin–orbit coupling is left out. Where the edge is made of the p, d or f levels of Sb, it can change a mass severalfold, and the other values change with the mass.", "Masses are in electron masses, at the polar phonons' energy from each band edge, and α is the Fröhlich coupling. The model leaves out short-range forces, which can trap a carrier whatever its α."], "caution": "Some of these results are doubtful; see the notes after them.", "values": {"electron_frohlich_coupling": 0.246, "electron_polaron_binding_meV": 7.8, "electron_polaron_mass_m_e": 0.87, "hole_frohlich_coupling": 0.172, "hole_polaron_binding_meV": 5.4, "hole_polaron_mass_m_e": 0.46, "mean_longitudinal_polar_phonon_meV": 31}, "structure": {"cell": {"a": 6.077}, "sites": [["Sc", "4a", 0, 0, 0], ["Ni", "4c", 0.25, 0.25, 0.25], ["Sb", "4b", 0.5, 0.5, 0.5]], "relaxed_in": "r²SCAN", "starting_structure": "a calculated one from the Materials Project"}, "ground_state": {"method": "r²SCAN", "program": "dft", "energy_above_hull_meV_per_atom": 0, "magnetic_order": "none"}, "notes_on_the_results": {"notes": ["ε∞ is 16.59 and ε₀ is 20.7, and 1/ε∞ − 1/ε₀, as a mean over directions, is 0.0119. The longitudinal polar modes that screen most lie between 26 and 33 meV.", "Electrons, at X: the conductivity mass is 0.82, and α uses ⟨√m⟩² = 0.98. Summed over the polar modes, α is 0.25, and with a mean phonon of 31 meV the length √(ħ/2mω) is 11.1 Å. The polaron is bound by 7.8 meV, and its mass is 0.87. With the band's anisotropy, the coupling is taken to add to the polaron's mass as α = 0.31 would in a round band. By direction and band, the masses run from about 0.56 to 4.9 or more, so one mass stands for them only roughly.", "Holes, at Γ: the conductivity mass is 0.45, and α uses ⟨√m⟩² = 0.48, over 3 bands. Summed over the polar modes, α is 0.17, and with a mean phonon of 31 meV the length √(ħ/2mω) is 15.9 Å. The polaron is bound by 5.4 meV, and its mass is 0.46. With the band's anisotropy, the coupling is taken to add to the polaron's mass as α = 0.19 would in a round band. By direction and band, the masses run from about 0.15 to 2.1 or more, so one mass stands for them only roughly.", "With so narrow a calculated gap, ε∞ and a light band's mass can be far off, and the polarons' values with them.", "The remaining notes are on the crystal's structure and ground state.", "Without spin–orbit coupling, a narrow gap in r²SCAN of a compound of Sb, Te, Hg or Tl can be too wide as well as too narrow."]}, "run_times": {"this_property": ["r²SCAN DFPT Γ-point phonons, permittivity and Born charges with their ground state (3 atoms, 7×7×7 k-mesh, 7×7×7 k-mesh for the density and further k-points of its own for the field's response): 14 s on 4 vCPUs (AMD EPYC).", "r²SCAN single point with band energies, 2 runs (3 atoms, 7×7×7 k-mesh): 6 s (bands at 56 k-points) and 6 s (bands at 49 k-points) on 4 vCPUs (AMD EPYC).", "Together these used 1.7 vCPU-minutes."]}}